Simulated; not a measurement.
{"formula": "LiAg4Cl5", "space_group": "P3m1", "property": "electric field gradients and quadrupole couplings", "method": {"name": "r²SCAN+rVV10", "program": "dft", "known_error": "In our tests on 74 crystals, 83 quadrupole couplings of various elements lay typically 10% from the measured ones, and within 25% four times in five, though small ones can be far off."}, "notes": ["The gradients are for atoms at rest. Vzz is the tensor's principal value of largest size. A coupling is the size of eQVzz/h, for the isotope's tabulated quadrupole moment Q (Stone, IAEA, INDC(NDS)-0833, 2021). A site's number counts its element's sites in the structure's order.", "The remaining notes are on the crystal's structure and ground state.", "r²SCAN+rVV10 puts Cu's and Ag's filled d levels too high, so such a compound's gap is typically 1 to 2 eV too narrow, and can close."], "values": {"sites": {"Li1": {"Vzz_1e21_V_per_m2": -0.025, "asymmetry": 0.0, "isotope": "7Li", "quadrupole_coupling_size_MHz": 0.025, "highest_NQR_line_MHz": 0.012}, "Li2": {"Vzz_1e21_V_per_m2": -0.025, "asymmetry": 0.0, "isotope": "7Li", "quadrupole_coupling_size_MHz": 0.024, "highest_NQR_line_MHz": 0.012}, "Ag1": {"Vzz_1e21_V_per_m2": -3.99, "asymmetry": 0.0}, "Ag2": {"Vzz_1e21_V_per_m2": -4.0, "asymmetry": 0.0}, "Ag3": {"Vzz_1e21_V_per_m2": -4.02, "asymmetry": 0.0}, "Ag4": {"Vzz_1e21_V_per_m2": -4.87, "asymmetry": 0.0}, "Ag5": {"Vzz_1e21_V_per_m2": -4.84, "asymmetry": 0.0}, "Ag6": {"Vzz_1e21_V_per_m2": -3.99, "asymmetry": 0.0}, "Ag7": {"Vzz_1e21_V_per_m2": -4.0, "asymmetry": 0.0}, "Ag8": {"Vzz_1e21_V_per_m2": -4.02, "asymmetry": 0.0}, "Cl1": {"Vzz_1e21_V_per_m2": 0.89, "asymmetry": 0.0, "Vzz_axis": "along c (towards a neighbouring Li)", "isotope": "35Cl", "quadrupole_coupling_size_MHz": 1.75, "highest_NQR_line_MHz": 0.875}, "Cl2": {"Vzz_1e21_V_per_m2": 5.33, "asymmetry": 0.0, "Vzz_axis": "along c (towards a neighbouring Ag)", "isotope": "35Cl", "quadrupole_coupling_size_MHz": 10.5, "highest_NQR_line_MHz": 5.26}, "Cl3": {"Vzz_1e21_V_per_m2": 5.3, "asymmetry": 0.0, "Vzz_axis": "along c (towards a neighbouring Ag)", "isotope": "35Cl", "quadrupole_coupling_size_MHz": 10.5, "highest_NQR_line_MHz": 5.23}, "Cl4": {"Vzz_1e21_V_per_m2": 5.3, "asymmetry": 0.0, "Vzz_axis": "along c (towards a neighbouring Ag)", "isotope": "35Cl", "quadrupole_coupling_size_MHz": 10.5, "highest_NQR_line_MHz": 5.23}, "Cl5": {"Vzz_1e21_V_per_m2": 0.84, "asymmetry": 0.0, "Vzz_axis": "along c (towards a neighbouring Li)", "isotope": "35Cl", "quadrupole_coupling_size_MHz": 1.66, "highest_NQR_line_MHz": 0.832}, "Cl6": {"Vzz_1e21_V_per_m2": 4.67, "asymmetry": 0.0, "Vzz_axis": "along c (towards a neighbouring Ag)", "isotope": "35Cl", "quadrupole_coupling_size_MHz": 9.23, "highest_NQR_line_MHz": 4.62}, "Cl7": {"Vzz_1e21_V_per_m2": 4.72, "asymmetry": 0.0, "Vzz_axis": "along c (towards a neighbouring Ag)", "isotope": "35Cl", "quadrupole_coupling_size_MHz": 9.32, "highest_NQR_line_MHz": 4.66}, "Cl8": {"Vzz_1e21_V_per_m2": 5.29, "asymmetry": 0.0, "Vzz_axis": "along c (towards a neighbouring Ag)", "isotope": "35Cl", "quadrupole_coupling_size_MHz": 10.5, "highest_NQR_line_MHz": 5.23}, "Cl9": {"Vzz_1e21_V_per_m2": 5.3, "asymmetry": 0.0, "Vzz_axis": "along c (towards a neighbouring Ag)", "isotope": "35Cl", "quadrupole_coupling_size_MHz": 10.5, "highest_NQR_line_MHz": 5.23}, "Cl10": {"Vzz_1e21_V_per_m2": 5.26, "asymmetry": 0.0, "Vzz_axis": "along c (towards a neighbouring Ag)", "isotope": "35Cl", "quadrupole_coupling_size_MHz": 10.4, "highest_NQR_line_MHz": 5.19}}}, "structure": {"cell": {"a": 3.957, "c": 35.94}, "sites": [["Li", "1a", 0, 0, 0], ["Li", "1a", 0, 0, 0.1889], ["Ag", "1a", 0, 0, 0.383], ["Ag", "1a", 0, 0, 0.5904], ["Ag", "1a", 0, 0, 0.7978], ["Ag", "1b", "1/3", "2/3", 0.0901], ["Ag", "1b", "1/3", "2/3", 0.279], ["Ag", "1b", "1/3", "2/3", 0.4867], ["Ag", "1b", "1/3", "2/3", 0.6941], ["Ag", "1b", "1/3", "2/3", 0.9015], ["Cl", "1a", 0, 0, 0.1247], ["Cl", "1a", 0, 0, 0.3134], ["Cl", "1a", 0, 0, 0.5208], ["Cl", "1a", 0, 0, 0.7282], ["Cl", "1a", 0, 0, 0.9358], ["Cl", "1b", "1/3", "2/3", 0.0205], ["Cl", "1b", "1/3", "2/3", 0.2094], ["Cl", "1b", "1/3", "2/3", 0.4171], ["Cl", "1b", "1/3", "2/3", 0.6245], ["Cl", "1b", "1/3", "2/3", 0.832]], "relaxed_in": "r²SCAN+rVV10", "starting_structure": "a calculated one from the Alexandria database"}, "ground_state": {"method": "r²SCAN+rVV10", "program": "dft", "energy_above_hull_meV_per_atom": 80, "magnetic_order": "none"}, "notes_on_the_results": {"notes": ["By Löwdin's projections, Cl2's p orbital along the axis of Vzz holds 1.83 electrons, and the two across it 1.89 each on average; Cl4's p orbital along the axis of Vzz holds 1.83 electrons, and the two across it 1.89 each on average; Cl9's p orbital along the axis of Vzz holds 1.83 electrons, and the two across it 1.89 each on average. These counts move charge from anions to cations, so they compare only between sites with like neighbours, and to about 0.03 electron. In our tests an imbalance of under 0.2 electron followed the gradient poorly."]}, "run_times": {"this_property": ["r²SCAN+rVV10 single point with electric field gradients (20 atoms, 144 k-points): 23 s on 16 vCPUs (Intel Xeon).", "r²SCAN+rVV10 single point (20 atoms, 144 k-points): 34 s on 16 vCPUs (Intel Xeon).", "Together these used 15 vCPU-minutes."]}}